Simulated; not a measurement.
{"formula": "NiP3O9", "space_group": "P2_12_12_1", "property": "magnetic ground state among collinear orders", "method": {"name": "r²SCAN+U (U = 2.4 eV on Ni)", "program": "dft", "known_error": "On oxides and halides with a U in our tests, it told rightly whether a magnet has a net moment or is an antiferromagnet in 158 of 184, missed measured ordered moments by 0.3 μB on average, and gave an order to 10 of 11 that really have none. Its competing phases and elements may have used any of our builds. Put on one zero, their energies agreed within 0.13 meV per atom in nine of ten, but about one magnetic run in fifty ended in another state."}, "notes": ["The moments are spins alone, and a site's is that within a sphere whose radius is about 0.4 of its atom's shortest bond.", "A label such as O2 counts that element's sites, in the structure's order.", "In our tests on oxides, the gap in r²SCAN with a U missed measured ones by 0.5 eV on average, and was about as often too wide as too narrow."], "caution": "Some of these results are doubtful; see the notes after them.", "structure": {"cell": {"a": 8.158, "b": 8.229, "c": 8.666}, "sites": [["Ni", "4a", 0.1389, 0.1388, 0.1464], ["P", "4a", 0.0317, 0.6813, 0.6903], ["P", "4a", 0.1702, 0.507, 0.1972], ["P", "4a", 0.2086, 0.1946, 0.5538], ["O", "4a", 0.0439, 0.233, 0.6483], ["O", "4a", 0.0874, 0.3617, 0.1282], ["O", "4a", 0.0993, 0.1219, 0.9128], ["O", "4a", 0.0913, 0.5912, 0.3312], ["O", "4a", 0.136, 0.8181, 0.6273], ["O", "4a", 0.1494, 0.5386, 0.7502], ["O", "4a", 0.1645, 0.1607, 0.3924], ["O", "4a", 0.1826, 0.9154, 0.1477], ["O", "4a", 0.2034, 0.6312, 0.0607]], "relaxed_in": "r²SCAN+U (U = 2.4 eV on Ni)", "starting_structure": "a calculated one from the Alexandria database"}, "values": {"magnetic_order": "antiferromagnetic", "kind_of_order_is_decided_in_this_method": true, "net_moment_μB_per_formula_unit": 0.0, "site_moments_μB": {"Ni": [1.11, -1.11], "O2": [0.03, -0.03], "O3": [0.07, -0.07], "O5": [0.06, -0.06], "O7": [0.03, -0.03], "O8": [0.05, -0.05]}, "list_of_orders": [{"order": "the ground state's order (spins opposed in none of the Ni–Ni pairs at 5.03 Å, all at 5.14 Å and all at 5.22 Å)", "energy_meV_per_magnetic_atom": -1.1}, {"order": "spins opposed in half of the Ni–Ni pairs at 5.03 Å, all at 5.14 Å and half at 5.22 Å", "energy_meV_per_magnetic_atom": -0.9}, {"order": "spins opposed in all of the Ni–Ni pairs at 5.03 Å, all at 5.14 Å and none at 5.22 Å", "energy_meV_per_magnetic_atom": -0.8}, {"order": "spins opposed in none of the Ni–Ni pairs at 5.03 Å, half at 5.14 Å and half at 5.22 Å", "energy_meV_per_magnetic_atom": -0.6}, {"order": "parallel spins", "energy_meV_per_magnetic_atom": 0}]}, "ground_state": {"method": "r²SCAN+U", "program": "dft", "energy_above_hull_meV_per_atom": 68}, "notes_on_the_results": {"notes": ["By their coarse meshes of k-points, the list's energies can be several meV off.", "Another structure of this formula, one from the Materials Project in space group P1, lies 7 meV per atom below the crystal.", "Spins are parallel out to 5.03 Å, and opposed in all of the Ni–Ni pairs at 5.14 Å and in all at 5.22 Å. The spins form alternating (010) layers, 1.8 to 2.3 Å apart.", "This is the lowest state found from 12 collinear starts. The list's distances and energies, per Ni, are from rougher runs with fewer k-points, on the structure relaxed from parallel spins. With the full k-points, and relaxed only where that promised a gain, this state lies 1.1 meV per Ni below parallel spins. Relaxing this order promised next to no gain, so its structure is the one to which the parallel start relaxed. The list leaves out further states, from −0.4 up.", "The electrons with a U may settle in several states, and this is the lowest that a search found in this cell. A run that starts from free atoms' orbitals, with high parallel spins, ends instead in a metal. That lies 3 meV per atom above the lowest state that a search of the orbitals finds, with both on a starting guess that a learned potential had relaxed and DFT hadn't."]}}